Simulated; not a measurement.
{"formula": "LaY2In", "space_group": "P4/mmm", "property": "orbital make-up of the electronic states", "method": {"name": "r²SCAN, with Löwdin's projections of the states", "program": "our DFT code", "known_error": "In our tests on 61 crystals, our DFT code and VASP agreed within 0.05 eV on a centre and 1 point on a share nine times in ten, but another choice of orbitals often changes a share by 10 to 60% of itself, and typically moves a centre by 0.1 eV, or by 0.3 for an early metal's d and 0.7 for a metal's p."}, "notes": ["Our DFT code projects the states on free atoms' orbitals, made orthogonal by Löwdin's method, and our own script averages over energy, so counts and shares are approximate.", "A shell's centre is the mean energy of the middle 80% of its filled states, over all its element's atoms, and its marks are the means around their 10% and 90% points. Its count includes its share of the bonds, so a formally empty shell has one too.", "Energies are from the Fermi level, and states are counted down to −12 eV, or −17 for La 5d, Y 4d, In 5s and In 5p. A shell may have gaps between its marks, so its centre is a mean and needn't be a level. Weight in a distant band can pull a mark far out, and the centre too.", "Densities of states are of both spins, and are converged to about 5%, except beside narrow peaks and in dips. Those at the Fermi level are averaged over about 0.1 eV, so beside a steep edge they take in its tail.", "The rest of the states lies in shells that aren't named, such as most elements' outer s, or in no orbital, as between the atoms. Most metals' empty p shells aren't projected on, so their neighbours' counts and shares take in part of that weight.", "The d shells of La and Y are wide enough to take in part of the neighbours' states, so their weight in the filled states and at the Fermi level can be too high.", "The f shell of La is empty in the free atom, so its count is mixed in from other states, and its weight in the filled states and at the Fermi level depends much on the projection.", "These states are calculated without spin–orbit coupling, which would split In 5p."], "caution": "The crystal's structure or ground state is in some doubt; see the notes after the results.", "structure": {"cell": {"a": 3.744, "c": 8.914}, "sites": [["La", "1a", 0, 0, 0], ["Y", "2h", 0.5, 0.5, 0.2857], ["In", "1b", 0, 0, 0.5]], "relaxed_in": "r²SCAN", "starting_structure": "a calculated one from the Alexandria database"}, "values": {"filled_shells": {"La 5d": {"electrons_per_atom": 2.5, "centre_eV": -0.97, "lower_mark_eV": -2.0, "upper_mark_eV": -0.3}, "La 4f": {"electrons_per_atom": 0.1, "centre_eV": -0.64, "lower_mark_eV": -1.4, "upper_mark_eV": -0.1}, "Y 4d": {"electrons_per_atom": 1.9, "centre_eV": -1.28, "lower_mark_eV": -4.1, "upper_mark_eV": -0.3}, "In 5s": {"electrons_per_atom": 1.2, "centre_eV": -5.66, "lower_mark_eV": -7.0, "upper_mark_eV": -3.0}, "In 5p": {"electrons_per_atom": 2.3, "centre_eV": -1.84, "lower_mark_eV": -4.3, "upper_mark_eV": -0.5}}, "states_at_the_fermi_level_per_eV_per_atom": 0.64, "mean_states_per_eV_per_atom_in_ranges_from_the_fermi_level": {"−1.5 to 0 eV": 1.02, "−0.3 to 0 eV": 0.67, "0 to 0.3 eV": 0.61, "0 to 1.5 eV": 1.04}, "shares_at_the_fermi_level_percent": {"Y 4d": 49, "La 5d": 23, "In 5p": 13, "La 4f": 3, "In 5s": 1, "the rest": 11}, "states_at_the_fermi_level_per_eV_per_atom_of_its_element": {"La 5d": 0.59, "La 4f": 0.082, "Y 4d": 0.63, "In 5s": 0.015, "In 5p": 0.32}}, "ground_state": {"method": "r²SCAN", "program": "our DFT code", "energy_above_hull_meV_per_atom": 47, "magnetic_order": "antiferromagnetic"}, "notes_on_the_results": {"notes": ["Within 1.5 eV of the Fermi level the density of states, per eV and atom and averaged over about 0.1 eV, is highest (1.69) at −0.65 eV. It stays above half of that from −1.23 to −0.43 eV. Within 1.5 eV of the Fermi level it is lowest (0.46) at +0.45 eV.", "The remaining notes are on the crystal's structure and ground state.", "DFT often gives a metal weak moments that the real one lacks, so this one's may not be real."]}, "run_times": {"this_property": ["Our DFT code, r²SCAN single point with density of states (4 atoms, 400 k-points, 2,592-point k-mesh for the density of states, spin-polarised): 52 s on 16 vCPUs (AMD EPYC)."]}}